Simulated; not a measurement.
{"formula": "CaIn2Bi2", "space_group": "Cmcm", "property": "optical response and colour of a metal", "method": {"name": "r²SCAN+rVV10", "program": "dft", "known_error": "In our tests on 21 metals, its reflectance near 633 nm missed the measured one by 4 percentage points in the median, but by 19 to 28 in copper, TiN and AuAl₂, and in an earlier test by 38 in VN."}, "notes": ["The spectrum is that of independent particles, without local fields or spin–orbit coupling. The free electrons' damping isn't calculated, but taken as 0.1 eV. The transitions between bands are smeared by 0.1 eV, and their lifetimes, which would smooth peaks and dips, are left out.", "A reflectance is a flat surface's at normal incidence, and the colour is that of its mirror reflection in daylight. They and ε are means over polarisations. The film is free-standing and has that mean ε, and the sunlight is AM1.5G. The sphere is far smaller than the wavelength, and a value for a range is a mean over photon energy. The dip is the lowest clear local minimum from 390 to 750 nm, and its place is only rough.", "The lowest plasmon is taken as the first energy at which ε₁ rises through zero with an ε₂ under 2, or under 5 if that zero is sharp. The strongest peak of energy loss can lie far higher. Over 8 eV ε₁ often grazes zero, so the plasmon can be many eV wide, and another zero could have counted. Its energy hasn't been tested against measurement."], "caution": "The crystal's structure or ground state is in some doubt; see the notes after the results.", "values": {"unscreened_plasma_energy_of_free_electrons_eV": 5.0, "least_unscreened_plasma_energy_over_polarisations_eV": 2.91, "polarisation_of_plasmon_and_onset": "along c", "lowest_plasmon_eV": 12.64, "interband_onset_eV": null, "reflectance_percent": {"450 nm": 67, "550 nm": 71, "633 nm": 73, "650 nm": 72}, "permittivity_at_633_nm": {"ε1": -18, "ε2": 28}, "dip_in_reflectance": {"wavelength_nm": 420, "reflectance_percent": 66}, "interband_ε2": {"0.5 eV": 124, "0.75 eV": 73, "1 eV": 44, "1.25 eV": 28, "1.5 eV": 29, "2 eV": 26, "3 eV": 14, "5 eV": 3.8}, "plasmonic_quality_−ε1/ε2_at_633_nm": 0.64, "colour_CIELAB": {"L*": 87, "a*": 1, "b*": 3, "C*": 3}, "sunlight_absorbed_by_an_opaque_piece_percent": 27, "daylight_through_a_10_nm_film_percent": 18, "width_of_hyperbolic_range_eV": 0.0, "absorption_of_a_small_sphere_in_water_um2_per_um3": {"400 to 700 nm": 12, "700 to 1350 nm": 3.2}, "mean_interband_ε2_from_800_to_2500_nm": 52}, "structure": {"cell": {"a": 4.599, "b": 27.797, "c": 4.527}, "sites": [["Ca", "4c", 0, 0.1567, 0.25], ["In", "4c", 0, 0.5477, 0.25], ["In", "4c", 0, 0.955, 0.25], ["Bi", "4c", 0, 0.3682, 0.25], ["Bi", "4c", 0, 0.7479, 0.25]], "relaxed_in": "r²SCAN+rVV10", "starting_structure": "a calculated one from the Alexandria database"}, "ground_state": {"method": "r²SCAN+rVV10", "program": "dft", "energy_above_hull_meV_per_atom": 77, "magnetic_order": "none"}, "notes_on_the_results": {"notes": ["The free electrons' plasma energy is 5.00 eV (5.7 along a, 2.9 along b and 5.8 along c). The plasmon is given for light polarised along c, where the crystal conducts best. With the transitions between bands, the lowest plasmon lies at 12.64 eV, where that polarisation's ε₁ rises through zero and ε₂, with the free electrons' part, is 0.36.", "For light polarised along c, the ε₂ of the transitions between bands is already over 1 at 0.3 eV, the lowest energy that is looked at, so no onset is given. A clear window, in which it stays under 1 just above the plasmon, is looked for only where the plasmon lies under 5 eV.", "At 633 nm, depending on the polarisation, it reflects 71% along a, 74% along b and 73% along c, a contrast of 4 points by the unrounded values.", "The absorption of a small sphere of it in water has no strong, clear peak between 0.5 and 5 eV, but rises to 134 μm² per μm³ by 5 eV. The sphere's plasmon needs ε₁ near −3.5 and a small ε₂.", "From 1.22 eV to 1.71 eV, ε₁ is negative for one polarisation and positive for another, and that is the widest of several such stretches. But to count as hyperbolic it has to be larger in size than ε₂ in both, and no such range is 0.05 eV wide. Within that stretch it comes nearest at 1.44 eV, where ε is −24 + 22i along a, 14 + 38i along b and −21 + 24i along c.", "The remaining notes are on the crystal's structure and ground state.", "Another structure of this formula, one built by analogy with a form of CaIn₂P₂, in space group P6_3/mmc, lies 74 meV per atom below the crystal."]}, "run_times": {"this_property": ["r²SCAN+rVV10 single point with independent-particle optics (10 atoms, 196 k-points, 157 bands, k·p interpolation between the k-points): 3.0 min on 4 vCPUs (Intel Xeon)."]}}